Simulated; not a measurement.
{"formula": "ScNpO4", "space_group": "Cmmm", "property": "electric field gradients and quadrupole couplings", "method": {"name": "r²SCAN+U (U = 1 eV on Np)", "program": "dft", "known_error": "In our tests on 74 crystals, none a known magnet or with a U, 83 quadrupole couplings lay typically 10% from the measured ones, but small ones can be far off, and in four salts with nearly degenerate d orbitals Fe's Mössbauer splittings were mostly 1.6 to 3 times too large."}, "notes": ["The gradients are for atoms at rest. Vzz is the tensor's principal value of largest size. A coupling is the size of eQVzz/h, for the isotope's tabulated quadrupole moment Q (Stone, IAEA, INDC(NDS)-0833, 2021). A site's number counts its element's sites in the structure's order.", "Spin–orbit coupling is left out, which can move the gradients at and beside Np. In our tests it moved some heavy elements' by next to nothing, and Bi's in Bi₂Se₃ by over half.", "The gradients are those of the magnetic state, whose order, uneven filling of the orbitals or slight distortion can give a site a gradient or an asymmetry that the structure's symmetry forbids. Where it makes a site's atoms differ, the largest is given. An NQR line leaves out the hyperfine field of that order, which would split it.", "The remaining notes are on the crystal's structure and ground state.", "The ground state's moments on neptunium are the spins alone, without the orbital moments that spin–orbit coupling brings. The real moments on neptunium, and their order, may be quite different, or they may vanish.", "With spin–orbit coupling a gap in r²SCAN+U is usually too narrow, so it needn't be nearer the real one than the gap without.", "r²SCAN+U can choose the wrong magnetic order, or give one to a crystal that really has none."], "caution": "Some of these results are doubtful; see the notes after them.", "structure": {"cell": {"a": 6.746, "b": 6.852, "c": 3.455}, "sites": [["Sc", "2a", 0, 0, 0], ["Np", "2c", 0.5, 0, 0.5], ["O", "4h", 0.1942, 0, 0.5], ["O", "4i", 0, 0.3036, 0]], "relaxed_in": "r²SCAN+U (U = 1 eV on Np)", "starting_structure": "a calculated one from the Alexandria database"}, "values": {"sites": {"Sc": {"Vzz_1e21_V_per_m2": 4.47, "asymmetry": 0.46, "Vzz_axis": "along a", "isotope": "45Sc", "quadrupole_coupling_size_MHz": 23.8, "highest_NQR_line_MHz": 4.99}, "Np": {"Vzz_1e21_V_per_m2": null}, "O1": {"Vzz_1e21_V_per_m2": -2.54, "asymmetry": 0.72, "isotope": "17O", "quadrupole_coupling_size_MHz": 1.58, "highest_NQR_line_MHz": 0.437}, "O2": {"Vzz_1e21_V_per_m2": -2.3, "asymmetry": 0.26, "isotope": "17O", "quadrupole_coupling_size_MHz": 1.43, "highest_NQR_line_MHz": 0.422}}}, "ground_state": {"method": "r²SCAN+U", "program": "dft", "energy_above_hull_meV_per_atom": 48, "magnetic_order": "antiferromagnetic"}, "notes_on_the_results": {"notes": ["In 10²¹ V/m², Vzz comes out as −45.7 (asymmetry 0.87) at Np. That isn't given as a value, since the f shell may be partly filled, and this calculation can't be relied on for which of its orbitals are filled.", "Where the asymmetry is near 1, Vzz's sign and axis say little.", "The remaining notes are on the crystal's structure and ground state.", "Another structure of this formula, one built by analogy with a form of ScPaO₄, in space group Fddd, lies 12 meV per atom below the crystal.", "An order of the f orbitals strains the crystal by up to 1.1% and shifts atoms by up to 0.04 Å, which is averaged out in the structure that is given.", "The electrons with a U may settle in several states, and this is the lowest that a search found in this cell. An order of f orbitals can distort a crystal far more here than it really does."]}, "run_times": {"this_property": ["r²SCAN+U single point with electric field gradients (12 atoms, 224 k-points, spin-polarised): 68 s on 16 vCPUs (Intel Xeon)."]}}